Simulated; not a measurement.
{"formula": "SrLaInO4", "space_group": "Pca2_1", "property": "point defect", "of": {"defect": "Li on Sr's site"}, "method": {"name": "DD-RSH-CAM supercell at one k-point, with the atoms held where r²SCAN left them after a search in PBEsol, and corrected for its size", "program": "VASP 6.6.1, with our DFT code for the band gap and the permittivities, and pydefect 0.10.1 for the correction", "known_error": "Four deep acceptors' levels were 0.4 to 1.2 eV deeper than measured."}, "notes": ["Charges from +3 to −1 were calculated, in a supercell of 112 atoms whose images lie 11.9 Å apart. There, at one mean-value k-point, away from Γ, VASP relaxed 17 defect structures with PBEsol, and then, with r²SCAN, the best at each charge that the defect held. A relaxation stops, often at its first step in the second functional, once it is predicted to gain under 4 meV more in the first or 8 meV in the second, and that gain is counted. One that runs out of steps may have up to 50 meV left. The size correction (after Kumagai and Oba) uses a static permittivity of 17.6 to 17.9 by axis.", "VASP then ran DD-RSH-CAM on four of the defect's structures and on the perfect cell, with the atoms held. Those are the states that were stable in r²SCAN or might become so, and the hybrid hasn't tested any other charge. The valence-band top is the perfect cell's highest level, moved by r²SCAN's step from its k-point to the true top, and the gap of 5.5 eV is DD-RSH-CAM's by our DFT code. DD-RSH-CAM's share of exact exchange falls from 100% at short range to 25% at long range, which is the inverse of the crystal's electronic permittivity, and is half way between at 0.3 Å.", "This Li has no valence electron left to give once the defect's charge is −1, so at +1 the further holes are on the host's atoms. Only the nearest neighbours are listed, so longer bonds may be left out.", "The remaining notes are on the crystal's structure and ground state.", "The gap in r²SCAN is typically 20 to 30% too narrow, by our tests."], "caution": "Some of these results are doubtful; see the notes after them.", "structure": {"cell": {"a": 12.557, "b": 5.945, "c": 5.86}, "sites": [["Sr", "4a", 0.1477, 0.2067, 0], ["La", "4a", 0.146, 0.6932, 0.4808], ["In", "4a", 0.0005, 0.2461, 0.4895], ["O", "4a", 0.0281, 0.46, 0.7804], ["O", "4a", 0.0324, 0.9511, 0.69], ["O", "4a", 0.1696, 0.3008, 0.4138], ["O", "4a", 0.1744, 0.7756, 0.0823]], "relaxed_in": "r²SCAN", "starting_structure": "a calculated one from the Materials Project"}, "values": {"host_band_gap_eV": 5.51, "stable_charges": [2, 1, 0, -1], "transition_levels": [{"charges": "+2/+1", "above_valence_band_eV": 0.82, "below_conduction_band_eV": 4.69}, {"charges": "+1/0", "above_valence_band_eV": 1.61, "below_conduction_band_eV": 3.9}, {"charges": "0/-1", "above_valence_band_eV": 1.63, "below_conduction_band_eV": 3.89}]}, "ground_state": {"method": "r²SCAN", "program": "our DFT code", "energy_above_hull_meV_per_atom": 35, "magnetic_order": "none"}, "notes_on_the_results": {"notes": ["As the Fermi level rises through the gap, the defect's charge goes from +2 to +1, then 0, then −1. (+2/+1) lies 0.82 eV above the valence-band top and 4.69 eV below the conduction-band bottom. (+1/0) lies 1.61 eV above the valence-band top and 3.90 eV below the conduction-band bottom. (0/−1) lies 1.63 eV above the valence-band top and 3.89 eV below the conduction-band bottom.", "Counting from the valence-band top, the study from r²SCAN's energies, in HSE06's gap of 4.3 eV, has (+2/0) unsettled at 0.19 eV; (0/−1) at 0.93 eV. That puts (0/−1) 3.38 eV below HSE06's conduction-band bottom. That study's energy at a charge of 0 isn't plain r²SCAN's, whose self-interaction tends to spread a carrier. The trapped hole's energy is taken from its orbital, as calculated in the same structure without that carrier.", "At a charge of −1, it has 3 O at 2.07 to 2.17 Å, where Sr had 6 O at 2.41 to 2.78 Å (of which 3 O are now 3.27 to 3.61 Å away), and lies 0.7 Å off the site. At a charge of 0, with one unpaired electron and 71% of the atoms' spin on one O, it has 3 O at 1.97 to 2.18 Å, where Sr had 6 O at 2.41 to 2.78 Å (of which 3 O are now 3.16 to 3.48 Å away), and lies 0.8 Å off the site. At a charge of +1, it has 3 O at 2.03 to 2.13 Å, where Sr had 6 O at 2.41 to 2.78 Å (of which 3 O are now 3.31 to 3.69 Å away), and lies 0.9 Å off the site, and one O atom has moved 1.7 Å off its site, and two O have formed a bond of 1.54 Å. At a charge of +2, with one unpaired electron and 93% of the atoms' spin on two O, it has 4 O at 2.07 to 2.31 Å, where Sr had 6 O at 2.41 to 2.78 Å (of which 2 O are now 3.24 to 3.53 Å away), and lies 0.6 Å off the site, and one O atom has moved 1.9 Å towards the defect's site, and two O have formed a bond of 1.40 Å.", "At a charge of +2, DD-RSH-CAM leaves a force of 3.7 eV/Å, net of any in the perfect cell, on an atom, so that state might gain up to some tenths of an eV by relaxing. With self-interaction taken out, the study in r²SCAN traps a hole 0.93 eV from the valence-band top, at a charge of 0. Methods can differ by half an eV or more on such a carrier, even on one structure.", "The charge 0 is stable by only 0.01 eV, which is within this method's error, so it may not be stable at all. In the study in r²SCAN, the last hole at a charge of +2 and +1 is bound hardly more deeply, if at all, than one that traps itself in the perfect crystal, which gains 0.48 eV with its self-interaction avoided. So it may belong or pass to the host, and those charges may not be stable. In our tests on nine oxides of Zn, Cd or main-group metals, DD-RSH-CAM's gap was always wider than the measured one, by 0.7 eV on average. So this gap may be too wide, and levels may lie nearer one edge or both than is given."]}, "run_times": {"this_property": ["Our DFT code, r²SCAN DFPT permittivity and Born charges with their ground state (28 atoms, 24 k-points, further k-points of its own for the field's response): 62 s on 16 vCPUs (AMD EPYC).", "Our DFT code, RPA@r²SCAN dielectric matrix at one q-point with its ground state (28 atoms, 2 k-points, 1,825 empty bands, 150 eV screening cutoff): 89 s on 16 vCPUs (AMD EPYC).", "Our DFT code, DD-RSH-CAM single point (28 atoms, 18 k-points): 3.0 min on 16 vCPUs (Intel Xeon 6975P-C).", "Our DFT code, DD-RSH-CAM's screened stand-in single point with band energies (28 atoms, 18 k-points, bands at 1 k-point): 4.8 min on 16 vCPUs (Intel Xeon).", "Our DFT code, r²SCAN single point (28 atoms, 24 k-points): 27 s on 4 vCPUs (Intel Xeon 6975P-C).", "Our DFT code, HSE06 single point with band energies (28 atoms, 18 k-points, bands at 1 k-point): 2.5 min on 16 vCPUs (AMD EPYC).", "Our DFT code, r²SCAN single point with band energies (28 atoms, 75 k-points, bands at 4 k-points): 16 s on 4 vCPUs (AMD EPYC 9R05).", "Our DFT code, r²SCAN DFPT Γ-point phonons, permittivity and Born charges with their ground state (28 atoms, 24 k-points, further k-points of its own for the field's response): 7.1 min on 4 vCPUs (Intel Xeon 6975P-C).", "pydefect, finite-size charge corrections, 29 runs: 2 to 4 s each on 4 vCPUs, summing to 71 s.", "Its runs, timed or not, include those on the perfect crystal, and the semilocal search for the defect's structures."]}}